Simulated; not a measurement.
{"formula": "Ta3WMo4", "space_group": "P4/mmm", "property": "relaxed structure and formation energy", "method": {"name": "r²SCAN", "program": "dft", "known_error": "On alloys and other crystals with few anions or none in our tests, it missed measured formation enthalpies by 0.05 eV per atom and volumes by 1.5% on average. Its competing phases and elements may have used any of our builds. Put on one zero, their energies agreed within 0.13 meV per atom in nine of ten, but about one magnetic run in fifty ended in another state."}, "notes": ["A learned potential took the relaxation's first steps, and DFT finished it. No distortion of lower symmetry was looked for, except any that an order of spins or orbitals brings, so the crystal may be unstable against one.", "The values with spin–orbit coupling rest on a further run, with no atom moved. All the others leave it out.", "The hull is built from a list of measured and predicted phases of these elements, in the same method. Most of those were relaxed by a learned potential and then loosely by DFT, which in a few left the potential's cell as it was.", "In our tests the cohesive energies of 22 transition metals missed by 0.4 eV per atom on average, and a compound carries its elements' errors in proportion.", "The states at the Fermi level are averaged over about 0.1 eV.", "A label such as Ta1 counts that element's sites, in the structure's order.", "The formation energy is relative to bcc Ta, bcc W and bcc Mo.", "Our list of phases has no other structure of this formula, so none was compared."], "values": {"formation_energy_eV_per_atom": -0.173, "energy_above_hull_meV_per_atom": 14, "cohesive_energy_eV_per_atom": 6.97, "band_gap_eV": 0.0, "states_at_fermi_level_per_eV_per_atom": 0.5, "unenhanced_sommerfeld_coefficient_mJ_per_K2_per_mol_of_atoms": 1.18, "density_g_per_cm3": 14.05, "volume_Å3_per_atom": 16.4, "magnetic_order": "none", "formation_energy_with_spin_orbit_eV_per_atom": -0.177, "band_gap_with_spin_orbit_eV": 0.0, "states_at_fermi_level_with_spin_orbit_per_eV_per_atom": 0.49, "dimensions_of_bonding": 3, "is_polar": false, "nearest_neighbours_Å": {"W–Mo": 2.74, "Ta–Mo": 2.77}, "neighbours": {"Ta1": "8 Mo at 2.78 Å and 6 Ta (4 at 3.20 and 2 at 3.22 Å)", "Ta2": "8 Mo (4 at 2.77 and 4 at 2.79 Å), 1 W at 3.19 Å and 5 Ta (4 at 3.20 and 1 at 3.22 Å)", "W": "8 Mo at 2.74 Å, 2 Ta at 3.19 Å and 4 W at 3.20 Å", "Mo1": "8 Ta (4 at 2.77 and 4 at 2.78 Å) and 6 Mo (4 at 3.20 and 2 at 3.24 Å)", "Mo2": "4 W at 2.74 Å, 4 Ta at 2.79 Å and 6 Mo (1 at 3.10, 4 at 3.20 and 1 at 3.24 Å)"}, "lowest_mixture_of_other_formulas": [{"formula": "Ta3W2Mo3", "space_group": "Immm", "share_of_atoms": 0.5, "formation_energy_eV_per_atom": -0.181, "structure_is_by_analogy": true}, {"formula": "Ta2Mo3", "space_group": "I4/mmm", "share_of_atoms": 0.312, "formation_energy_eV_per_atom": -0.199, "structure_is_from": "Alexandria"}, {"formula": "TaMo2", "space_group": "I4/mmm", "share_of_atoms": 0.188, "formation_energy_eV_per_atom": -0.182, "structure_is_from": "OQMD"}], "energy_above_that_mixture_meV_per_atom": 14}, "structure": {"cell": {"a": 3.2, "c": 12.82}, "sites": [["Ta", "1a", 0, 0, 0], ["Ta", "2g", 0, 0, 0.2512], ["W", "1b", 0, 0, 0.5], ["Mo", "2h", 0.5, 0.5, 0.1265], ["Mo", "2h", 0.5, 0.5, 0.379]], "relaxed_in": "r²SCAN", "before_relaxation": {"source": "a calculated one from the Alexandria database", "space_group": "P4/mmm", "cell": {"a": 3.214, "c": 12.875}, "sites": [["Ta", "1a", 0, 0, 0], ["Ta", "2g", 0, 0, 0.2513], ["W", "1b", 0, 0, 0.5], ["Mo", "2h", 0.5, 0.5, 0.1264], ["Mo", "2h", 0.5, 0.5, 0.3788]]}}, "notes_on_the_results": {"notes": ["The relaxed crystal is itself among the listed phases, one from Alexandria.", "No lower state came from starting with parallel spins. The first, coarse run had moments, which died in the relaxation."]}, "run_times": {"relaxation_and_ground_state": ["The learned potential PET-MAD, first guess at the structure, which DFT may not use (8 atoms): 12 s on 4 vCPUs (Intel Xeon).", "r²SCAN single point, 5 runs (8 atoms): from 6 s (256 k-points, light settings) to 12 s (256 k-points, spin-polarised, light settings) on 4 vCPUs (AMD EPYC), summing to 48 s.", "r²SCAN relaxation, 2 runs (8 atoms, 256 k-points, spin-polarised, 5 steps): 9 to 11 s each on 16 vCPUs (AMD EPYC).", "r²SCAN single point with band energies (8 atoms, 324 k-points, bands at 175 k-points): 16 s on 4 vCPUs (AMD EPYC).", "r²SCAN single point with density of states (8 atoms, 243 k-points, 1,944-point k-mesh for the density of states): 16 s on 4 vCPUs (AMD EPYC).", "r²SCAN+SOC single point with density of states (8 atoms, 243 k-points, 1,944-point k-mesh for the density of states): 21 s on 16 vCPUs (AMD EPYC).", "Together these used 17 vCPU-minutes."]}}